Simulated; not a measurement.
{"formula": "Cr5Se6", "space_group": "P-31c", "property": "electric field gradients and quadrupole couplings", "method": {"name": "r²SCAN", "program": "dft", "known_error": "In our tests on 74 crystals, none a known magnet or with a U, 83 quadrupole couplings lay typically 10% from the measured ones, but small ones can be far off, and in four salts with nearly degenerate d orbitals Fe's Mössbauer splittings were mostly 1.6 to 3 times too large."}, "notes": ["The gradients are for atoms at rest. Vzz is the tensor's principal value of largest size. A coupling is the size of eQVzz/h, for the isotope's tabulated quadrupole moment Q (Stone, IAEA, INDC(NDS)-0833, 2021). A site's number counts its element's sites in the structure's order.", "The gradients are those of the magnetic state, whose order, uneven filling of the orbitals or slight distortion can give a site a gradient or an asymmetry that the structure's symmetry forbids. Where it makes a site's atoms differ, the largest is given. An NQR line leaves out the hyperfine field of that order, which would split it.", "The remaining notes are on the crystal's structure and ground state.", "Without a U, r²SCAN can turn an insulating sulfide or selenide with moments into a metal, as r²SCAN did GaV₄S₈ in our tests, though most such metals had no gap in HSE06 either.", "r²SCAN can give a metal moments that are too large, or that the real one lacks, and can choose the wrong order.", "r²SCAN's large moments on Cr made several metals' volumes over 5% too large in our tests.", "r²SCAN puts the magnetic metals Cr, Fe and Co too low in energy beside many of their compounds, so this crystal's energy above the hull may be too high."], "caution": "Some of these results are doubtful; see the notes after them.", "structure": {"cell": {"a": 6.43, "c": 12.176}, "sites": [["Cr", "2a", 0, 0, 0.25], ["Cr", "2b", 0, 0, 0], ["Cr", "2c", "1/3", "2/3", 0.25], ["Cr", "4f", "1/3", "2/3", 0.5096], ["Se", "12i", 0.0107, 0.3375, 0.1205]], "relaxed_in": "r²SCAN", "starting_structure": "a guess, made by putting other elements into another crystal's structure, and relaxing or resizing it with learned potentials"}, "values": {"sites": {"Cr1": {"Vzz_1e21_V_per_m2": -0.71, "asymmetry": 0.0, "Vzz_axis": "along c", "isotope": "53Cr", "quadrupole_coupling_size_MHz": 2.58, "highest_NQR_line_MHz": 1.29}, "Cr2": {"Vzz_1e21_V_per_m2": 0.02}, "Cr3": {"Vzz_1e21_V_per_m2": -0.62, "asymmetry": 0.0, "Vzz_axis": "along c", "isotope": "53Cr", "quadrupole_coupling_size_MHz": 2.26, "highest_NQR_line_MHz": 1.13}, "Cr4": {"Vzz_1e21_V_per_m2": 0.26, "asymmetry": 0.0, "Vzz_axis": "along c", "isotope": "53Cr", "quadrupole_coupling_size_MHz": 0.938, "highest_NQR_line_MHz": 0.469}, "Se": {"Vzz_1e21_V_per_m2": -6.99, "asymmetry": 0.33}}}, "ground_state": {"method": "r²SCAN", "program": "dft", "energy_above_hull_meV_per_atom": 3, "magnetic_order": "ferromagnetic"}, "notes_on_the_results": {"notes": ["By Löwdin's projections, Cr1's d orbitals hold 4.81 electrons, and dxy + dx²−y² − (dxz + dyz)/2 − dz² is −0.01, with z along the axis of Vzz; Cr3's d orbitals hold 4.80 electrons, and dxy + dx²−y² − (dxz + dyz)/2 − dz² is −0.01, with z along the axis of Vzz; Cr4's d orbitals hold 4.75 electrons, and dxy + dx²−y² − (dxz + dyz)/2 − dz² is +0.02, with z along the axis of Vzz. These counts move charge from anions to cations, so they compare only between sites with like neighbours, and to about 0.03 electron. A positive imbalance makes Vzz more positive, but uneven p orbitals, which aren't counted, often outweigh it.", "At Se, a coarser mesh of k-points may change the gradient by up to a quarter, or by 0.04 × 10²¹ V/m² where it is small.", "At Cr2 the asymmetry comes out as 0.00, with Vzz along c, and 53Cr's coupling and highest NQR line as 0.065 and 0.032 MHz. Only Vzz is given as a value, and it shows only that the gradient is near zero, since in a metal so small a one may be mostly the k-mesh's noise.", "The remaining notes are on the crystal's structure and ground state.", "The Cr ions lie on a symmetry axis and, by a rough count from the net moment, may have their d level partly filled, and no run started from a Jahn–Teller distortion that alternates from ion to ion. So r²SCAN could have missed a gap that needs such a distortion, or an order of the orbitals or charges."]}, "run_times": {"this_property": ["r²SCAN single point with electric field gradients, 2 runs (22 atoms, spin-polarised): 2.5 min (256 k-points) and 4.1 min (600 k-points) on 16 vCPUs (Intel Xeon).", "r²SCAN single point (22 atoms, 256 k-points, spin-polarised): 91 s on 16 vCPUs (Intel Xeon).", "Together these used 2.2 vCPU-hours."]}}